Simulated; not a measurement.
{"series": "on several surfaces: TiCp(NMe₂)₃ binds at X–H and loses NMe₂ as HNMe₂", "what_changes": "the surface", "about": "These values are gathered from the members' own records, and the series may have further members that aren't given here. A pair of members is compared in the methods that have both. The methods disagree on it if two put it in opposite orders, each by more than any stated margin, and it's otherwise too close to tell if one is within that margin. Signs are counted likewise. A percentage is null where the mean size is within the margin. Agreement between methods doesn't show that they're right.", "quantities": [{"quantity": "the reaction energy, in eV", "methods_and_checks": ["Plane-wave PAW DFT on slabs in the DFT code, with no zero-point terms. A learned potential proposed the structures, r²SCAN+rVV10 converged them, and any other method is a single point on those. This sort of step missed our check against measurements. Against 4 measured apparent activation energies, of silanes with silica's OH and of water with Al–CH₃, with zero-point terms added, r²SCAN+rVV10 was off by 0.27 eV on average (31% of their mean size), and too low in 2. On the same structures the error was 0.26 eV (30%) in HSE06-D3(BJ), 0.28 eV (33%) in rev-vdW-DF2, 0.48 eV (56%) in RPBE. Of 5 differences over 0.3 eV between those cases, r²SCAN+rVV10 had the right sign in 3, and was off by 0.45 eV (55%) on average. One reference was measured in supercritical CO₂, and one is our slope through two measured rates. No barrier of a metal precursor, or on a nitride, was checked. As a rough test of energies, one molecule's ligand exchanges in r²SCAN+rVV10 released this share of a whole cycle's measured heat, which includes the film's condensation: 72% for Al₂O₃. RPBE has no dispersion term, so can put a state that dispersion binds, as it does a large adsorbed molecule, far too high. The methods' agreement is therefore also counted without it."], "members": [{"member": "TiN(111), with a full layer of NH in the places of the next N", "note": "Its own record lists a doubt. Its largest rise ends at a product far above its lowest.", "r²SCAN+rVV10": 0.11, "rev-vdW-DF2": 0.3, "RPBE": 1.82}, {"member": "hydroxylated anatase TiO₂(001), with 4.7 terminal OH per nm²", "note": "Its own record lists a doubt.", "r²SCAN+rVV10": -1.75, "HSE06-D3(BJ)": -1.89, "rev-vdW-DF2": -1.53, "RPBE": -0.54}], "agreement": {"margin": 0.03, "all methods but RPBE": {"on_each_member's_sign": {"agree": 2, "disagree": 0}, "on_each_pair's_order": {"agree": 1, "disagree": 0}}, "all methods": {"on_each_member's_sign": {"agree": 2, "disagree": 0}, "on_each_pair's_order": {"agree": 1, "disagree": 0}}, "rev-vdW-DF2 against r²SCAN+rVV10": {"on_each_member's_sign": {"agree": 2, "disagree": 0}, "on_each_pair's_order": {"agree": 1, "disagree": 0}, "mean_difference": 0.205, "mean_absolute_difference_as_percent_of_the_mean_size": 22.0, "mean_absolute_difference_in_changes_between_members_as_percent_of_their_mean_size": 1.6}, "RPBE against r²SCAN+rVV10": {"on_each_member's_sign": {"agree": 2, "disagree": 0}, "on_each_pair's_order": {"agree": 1, "disagree": 0}, "mean_difference": 1.46, "mean_absolute_difference_as_percent_of_the_mean_size": 157.0, "mean_absolute_difference_in_changes_between_members_as_percent_of_their_mean_size": 26.9}}}]}